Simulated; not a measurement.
{"formula": "LaPt2InSi", "space_group": "P4/nmm", "property": "band gap", "method": {"name": "HSE06, without phonons or spin–orbit coupling", "program": "dft", "known_error": "In our tests HSE06 closed several narrow gaps, of up to 0.3 eV, and an optical one of 0.75 eV. A zero can also be false where the real crystal has a lower symmetry."}, "structure": {"origin_choice": 2, "cell": {"a": 4.339, "c": 10.764}, "sites": [["La", "2c", 0.25, 0.25, 0.2361], ["Pt", "2a", 0.75, 0.25, 0], ["Pt", "2c", 0.25, 0.25, 0.6671], ["In", "2b", 0.75, 0.25, 0.5], ["Si", "2c", 0.25, 0.25, 0.886]], "relaxed_in": "r²SCAN", "starting_structure": "a calculated one from the Open Quantum Materials Database"}, "values": {"band_gap_eV": 0.0, "band_gap_with_spin_orbit_eV": null}, "ground_state": {"method": "r²SCAN", "program": "dft", "energy_above_hull_meV_per_atom": 0, "band_gap_eV": 0.0, "band_gap_with_spin_orbit_eV": 0.0, "magnetic_order": "none"}, "notes_on_the_results": {"notes": ["HSE06 with spin–orbit coupling wasn't run, since so plain a metal would have no gap with it either."]}, "run_times": {"this_property": ["HSE06 single point with band energies (10 atoms, 72 k-points, bands at 9 k-points): 25 s on 16 vCPUs (AMD EPYC)."]}}